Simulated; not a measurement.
{"formula": "C4H14F6N2O6P2U2", "space_group": "P2_1/c", "property": "Bader charges", "method": {"name": "r²SCAN+rVV10, with Bader's analysis of the density", "program": "our DFT code", "known_error": "In our tests on over 100 crystals, our DFT code's and VASP's mean charges of an element differed by 0.01 e in the median, and by about 0.3 e at most, in perchlorates, where our DFT code's match a calculation with all the electrons."}, "notes": ["Sites are numbered by element in the order of the structure's list, and are given only where an element's atoms differ by 0.05 e or more.", "A Bader charge is not an oxidation state: in a salt it's usually smaller, and in an alloy it also counts how the atoms share the space.", "Our own script averages the atoms' charges, and gives any maximum of the density on a bond between two like atoms of a non-metal or metalloid to those atoms.", "The values leave out spin–orbit coupling.", "The remaining notes are on the crystal's structure and ground state.", "A partly filled 5f shell has several states in r²SCAN, and a calculation can end in one that is up to 0.1 eV per atom above the lowest, with another gap and another ranking of the magnetic orders.", "The ground state's moments on uranium are the spins alone, without the orbital moments that spin–orbit coupling brings. The real moments on uranium, and their order, may be quite different, or they may vanish.", "r²SCAN puts the filled 5f levels of uranium too high and the empty ones too low, so the real gap may be much wider than r²SCAN's.", "With spin–orbit coupling a gap in r²SCAN+rVV10 is usually too narrow, so it needn't be nearer the real one than the gap without.", "r²SCAN+rVV10 can choose the wrong magnetic order, or give one to a crystal that really has none."], "caution": "The crystal's structure or ground state is in some doubt; see the notes after the results.", "values": {"mean_charges_e": {"N": -1.13, "H": 0.13, "U": 2.85, "C": 0.27, "P": 3.67, "O": -1.51, "F": -0.76}, "charges_of_unlike_sites_e": {"H1": 0.12, "H2": 0.53, "H3": 0.51, "H4": 0.11, "H5": 0.08, "H6": 0.12, "H7": -0.57}, "mean_basin_volumes_Å3": {"N": 10.6, "H": 5.0, "U": 15.9, "C": 7.9, "P": 3.6, "O": 15.9, "F": 14.6}}, "structure": {"cell": {"a": 7.277, "b": 10.672, "c": 9.162, "beta": 103.76}, "sites": [["N", "4e", 0.0465, 0.1277, 0.0408], ["H", "4e", 0.0211, 0.5928, 0.6907], ["H", "4e", 0.0209, 0.6389, 0.3721], ["H", "4e", 0.1138, 0.2098, 0.0236], ["H", "4e", 0.1987, 0.6726, 0.6263], ["H", "4e", 0.2643, 0.02, -0.0078], ["H", "4e", 0.2882, 0.0514, 0.1871], ["H", "4e", 0.541, 0.1825, 1.0284], ["U", "4e", 0.2738, 0.0026, 0.5897], ["C", "4e", 0.0955, 0.597, 0.6009], ["C", "4e", 0.1901, 0.0258, 0.0824], ["P", "4e", 0.427, 0.2384, 0.8996], ["O", "4e", 0.2701, 0.1893, 0.4502], ["O", "4e", 0.3421, 0.1318, 0.7936], ["O", "4e", 0.4491, 0.6766, 0.1694], ["F", "4e", 0.0325, 0.6035, 0.9353], ["F", "4e", 0.1396, 0.5952, 0.2457], ["F", "4e", 0.403, 0.5619, 0.8898]], "relaxed_in": "r²SCAN+rVV10", "starting_structure": "a measured one from the Crystallography Open Database"}, "ground_state": {"method": "r²SCAN+rVV10", "program": "our DFT code", "energy_above_hull_meV_per_atom": 68, "magnetic_order": "ferromagnetic", "kind_of_order_is_decided_in_this_method": false}, "notes_on_the_results": {"notes": ["The remaining notes are on the crystal's structure and ground state.", "The magnetic order is undecided, since the lowest states are too close to rank with confidence.", "The gap depends on the order: in r²SCAN+rVV10 and on the same k-points, another state, with opposed spins and no net moment, has a gap that is 0.07 eV wider.", "The ground state's band edges weren't searched for again with spin–orbit coupling, so its gap with that may be too wide."]}, "run_times": {"this_property": ["Our DFT code, r²SCAN+rVV10 single point with Bader charges (72 atoms, 64 k-points, spin-polarised): 4.4 min on 16 vCPUs (AMD EPYC)."]}}